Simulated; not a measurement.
{"formula": "BiCoSeO6", "space_group": "P-31c", "property": "large polarons", "method": {"name": "r²SCAN+U (U = 2.3 eV on Co), by Fröhlich's model and Feynman's solution of it, from the band masses, the Born charges and the vibrations at Γ", "program": "dft", "known_error": "In our tests on six simple semiconductors and halides, the electrons' coupling lay within 20% of the value that follows from measurements in five (listed by Devreese, arXiv:cond-mat/0004497) and was half of it in CuCl (whose measured phonon we took from memory), and holes, edges of d or f bands and compounds of Pb, Bi or Po weren't tested."}, "notes": ["Spin–orbit coupling is left out. Where an edge is made of the levels of Bi or Se, other than s levels, it can change that carrier's mass severalfold, and the other values change with the mass.", "Masses are in electron masses, at the polar phonons' energy from each band edge, and α is the Fröhlich coupling. The model leaves out short-range forces, which can trap a carrier whatever its α.", "The remaining notes are on the crystal's structure and ground state.", "In a compound of low-spin Fe, Co or Ni without moments, the gap in r²SCAN+U can be too wide as well as too narrow.", "With spin–orbit coupling a gap in r²SCAN+U is usually too narrow, so it needn't be nearer the real one than the gap without."], "values": {"electron_frohlich_coupling": 2.44, "electron_polaron_binding_meV": 119, "electron_polaron_mass_m_e": 1.7, "hole_frohlich_coupling": null, "hole_polaron_binding_meV": null, "hole_polaron_mass_m_e": null, "mean_longitudinal_polar_phonon_meV": 47}, "structure": {"cell": {"a": 4.902, "c": 10.017}, "sites": [["Bi", "2b", 0, 0, 0], ["Co", "2c", "1/3", "2/3", 0.25], ["Se", "2d", "2/3", "1/3", 0.25], ["O", "12i", 0.0131, 0.3821, 0.6477]], "relaxed_in": "r²SCAN+U (U = 2.3 eV on Co)", "starting_structure": "a guess, made by putting other elements into another crystal's structure, and relaxing or resizing it with learned potentials"}, "ground_state": {"method": "r²SCAN+U", "program": "dft", "energy_above_hull_meV_per_atom": 38, "magnetic_order": "none"}, "notes_on_the_results": {"notes": ["ε∞ is 5.85 and ε₀ is 26.2, and 1/ε∞ − 1/ε₀, as a mean over directions, is 0.131. The longitudinal polar modes that screen most lie between 18 and 87 meV. One mean stands for them only roughly.", "Electrons, at M: the conductivity mass is 0.89, and α uses ⟨√m⟩² = 1.1. Summed over the polar modes, α is 2.44, and with a mean phonon of 47 meV the length √(ħ/2mω) is 8.6 Å. The polaron is bound by 119 meV, and its mass is 1.7. With the band's anisotropy, the coupling is taken to add to the polaron's mass as α = 3.17 would in a round band. By direction and band, the masses run from about 0.49 to 6.0 or more, so one mass stands for them only roughly.", "Holes, at Γ: the conductivity mass is 0.57, and α uses ⟨√m⟩² = 0.58. Summed over the polar modes, α is 1.78, and with a mean phonon of 47 meV the length √(ħ/2mω) is 11.8 Å. The polaron is bound by 85.8 meV, and its mass is 0.81. None of these numbers for the holes counts as a value, since in r²SCAN+U another valley at M, or a flat stretch of the band, lies within 0.05 eV of their edge, and the model leaves that out."]}, "run_times": {"this_property": ["r²SCAN+U DFPT Γ-point phonons, permittivity and Born charges with their ground state (18 atoms, 75 k-points, further k-points of its own for the field's response): 57 s on 16 vCPUs (AMD EPYC).", "r²SCAN+U single point with band energies, 2 runs (18 atoms, 256 k-points): 10 s (bands at 56 k-points) and 14 s (bands at 98 k-points) on 16 vCPUs (AMD EPYC).", "r²SCAN+U single point with band energies, 3 runs (18 atoms, 256 k-points): from 17 s (bands at 1 k-point) to 25 s (bands at 18 k-points) on 4 vCPUs (AMD EPYC), summing to 61 s.", "Together these used 26 vCPU-minutes."]}}